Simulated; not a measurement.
{"formula": "BaAgTeF", "space_group": "P4/nmm", "property": "core-level binding energy in X-ray photoemission", "of": {"line": "F 1s"}, "method": {"name": "HSE06 without the valence electrons' spin–orbit coupling, with a core electron taken out of one atom in a supercell of 64 atoms, and the valence electrons relaxed (ΔSCF)", "program": "dft", "known_error": "In our tests without moments, this calculation in HSE06 missed 25 measured lines of B to Ti by 0.45 eV on average, mostly on the low side."}, "notes": ["The hole leaves the supercell charged. The DFT code adds 0.31 eV for its periodic images, with the electrons' permittivity of 4.8 to 6.2 that it gives in r²SCAN.", "Counted from the valence band's top, an energy tells as much of that top as of the atom's charge, and a spectrum that is counted from the Fermi level would lie higher.", "If the valence band's top is mainly of the p states of Te, spin–orbit coupling would raise it, and the energy with it, by tenths of an eV.", "The energies are the calculation's own, with no measured line to set their scale. In the supercell, the DFT code's search for a lower state of the electrons was off. Satellites, vibrations and surfaces are left out.", "The remaining notes are on the crystal's structure and ground state.", "r²SCAN+rVV10 puts Cu's and Ag's filled d levels too high, so such a compound's gap is typically 0.6 to 1.1 eV too narrow, and can close.", "With spin–orbit coupling a gap in r²SCAN+rVV10 is usually too narrow, so it needn't be nearer the real one than the gap without."], "structure": {"origin_choice": 2, "cell": {"a": 4.529, "c": 9.544}, "sites": [["Ag", "2a", 0.75, 0.25, 0], ["Ba", "2c", 0.25, 0.25, 0.3538], ["Te", "2c", 0.25, 0.25, 0.8129], ["F", "2b", 0.75, 0.25, 0.5]], "relaxed_in": "r²SCAN+rVV10", "starting_structure": "a calculated one from the Materials Project"}, "values": {"binding_energy_from_the_valence_band_top_eV": 683.05, "counted_from": "the valence band's top"}, "ground_state": {"method": "r²SCAN+rVV10", "program": "dft", "energy_above_hull_meV_per_atom": 0, "magnetic_order": "none"}, "notes_on_the_results": {"notes": ["The same calculation in plain r²SCAN gives 684.31 eV. Part of that difference is the core's own, and alike in all of the element's crystals."]}, "run_times": {"this_property": ["HSE06 single point (8 atoms, 32 k-points): 9 s on 16 vCPUs (AMD EPYC).", "r²SCAN DFPT permittivity and Born charges with their ground state (8 atoms, 100 k-points, further k-points of its own for the field's response): 17 s on 16 vCPUs (AMD EPYC).", "pydefect, image-charge correction: 1 s on 4 vCPUs (Intel Xeon).", "HSE06 ΔSCF core-level binding energy from a ground state and a spin-polarised core-hole run (64 atoms, 4 k-points): 17 min on 32 vCPUs (AMD EPYC).", "r²SCAN+rVV10 single point (8 atoms, 32 k-points): 7 s on 4 vCPUs (AMD EPYC).", "r²SCAN single point (8 atoms, 32 k-points): 9 s on 4 vCPUs (AMD EPYC).", "r²SCAN ΔSCF core-level binding energy from a ground state and a spin-polarised core-hole run (64 atoms, 4 k-points): 2.1 min on 16 vCPUs (AMD EPYC).", "Together these used 9.7 vCPU-hours."]}}